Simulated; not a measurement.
{"formula": "InNbO4", "space_group": "Pnc2", "property": "Bader charges", "method": {"name": "r²SCAN, with Bader's analysis of the density", "program": "our DFT code", "known_error": "In our tests on over 100 crystals, our DFT code's and VASP's mean charges of an element differed by 0.01 e in the median, and by about 0.3 e at most, in perchlorates, where our DFT code's match a calculation with all the electrons."}, "notes": ["A Bader charge is not an oxidation state: in a salt it's usually smaller, and in an alloy it also counts how the atoms share the space.", "Our own script averages the atoms' charges, and gives any maximum of the density on a bond between two like atoms of a non-metal or metalloid to those atoms.", "The remaining notes are on the crystal's structure and ground state.", "In a wide-gap oxide of Ti, V, Nb, Ta, Mo or W, the gap in r²SCAN is typically 0 to 15% below the measured edge of absorption, by our tests."], "caution": "The crystal's structure or ground state is in some doubt; see the notes after the results.", "structure": {"cell": {"a": 5.2, "b": 4.831, "c": 5.808}, "sites": [["In", "2a", 0, 0, 0], ["Nb", "2b", 0.5, 0, 0.3729], ["O", "4c", 0.1947, 0.2097, 0.2873], ["O", "4c", 0.3434, 0.7424, 0.5695]], "relaxed_in": "r²SCAN", "starting_structure": "a guess, made by putting other elements into a known structure and scaling its cell"}, "values": {"mean_charges_e": {"In": 2.04, "Nb": 2.87, "O": -1.23}, "mean_basin_volumes_Å3": {"In": 11.6, "Nb": 9.3, "O": 13.0}}, "ground_state": {"method": "r²SCAN", "program": "our DFT code", "energy_above_hull_meV_per_atom": 24, "magnetic_order": "none"}, "notes_on_the_results": {"notes": ["The remaining notes are on the crystal's structure and ground state.", "The crystal lies 24 meV per atom above another structure of this formula, a measured one (COD 1524100) in space group P2/c."]}, "run_times": {"this_property": ["Our DFT code, r²SCAN single point with Bader charges (12 atoms, 256 k-points): 23 s on 4 vCPUs (AMD EPYC)."]}}